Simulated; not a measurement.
{"defect": "interstitial H", "place": "2.5 Å into the Ge from interface 2, Ge(001) under GeO₂", "stack": "GeO₂ on Ge(001)", "series": ["interstitial H in a stack of GeO₂ on Ge(001), by its depth at interface 2, Ge(001) under GeO₂"], "model": "The clean cell has 193 atoms and is 11.4 × 11.4 Å in the plane. It repeats 18 Å of Ge and 11 Å of amorphous GeO₂, with no vacuum. In the plane the Ge has r²SCAN's lattice constant (a = 5.677 Å). The film is one small, fully bonded network of about 3.6 g/cm³, which stands in for the glass. The channel's atoms with one, two and three bonds to O number 4, 4 and 0 at interface 1, and 1, 4 and 3 at interface 2. The cell is one of 48 networks that were annealed by switching bonds under a model of springs, with six H atoms on chosen sorts of site. The learned potential PET-MAD relaxed the lowest, and r²SCAN chose among eight for a low energy, a clean gap, a small field in the channel and a usual density. The cell was aged until 47 anneals and pushes with PET-MAD proposed nothing that r²SCAN put 0.01 eV lower. r²SCAN then relaxed its atoms and its period. A real interface has many local structures, and this is only one.", "method": "Plane-wave PAW DFT in our DFT code, with waves that fade out about a cutoff of 510 eV and end at 561, the one k-point (¼, ¼, ¼) and 0.01 eV of Gaussian smearing. The meta-GGA r²SCAN and the screened hybrid HSE06 each relaxed all the atoms, at a fixed lattice. The learned potential PET-MAD, which knows no charge, relaxed 70 starts near this site and proposed 22 forms. Rough neutral single points, and then the relaxed states' orbitals, suggested which charges could be stable with the Fermi level between about -0.3 and 1.1 eV on HSE06's scale below. No charge past ±4 was tried, nor past ±2 in a cell that differs from the clean one only by an O atom or an added H. r²SCAN relaxed the likeliest forms, and some that were built by rule, with the charge +1, 0 or −1. In each charge that it held, it also relaxed any new form among the lowest two that another learned potential found from those forms and 32 or more distortions. That search had two rounds, whose starts and forms are counted together, repeats included. The second had more and other distortions, and handed up to twice as many forms to r²SCAN. HSE06 relaxed the lowest of them and further starts, with the charge +1, 0 or −1. Each charge's lowest state was then solved again, in every functional, with a free spin and a search for lower electronic states. A charge counts only if it stays at the defect. Its periodic images are removed by this study's own solution of Komsa and Pasquarello's model, with a Gaussian charge and a fitted dipole between layers of calculated permittivity, lined up at the far atoms. As a check, HSE06 relaxed each state again in a cell of twice the area, without that search. A layer's band edges are calculated apart, in the same functional on a k-mesh, and lined up by the potential at its inner atoms. They are the bulk material's, and lack a thin layer's confinement, though a monolayer's are those of the lone sheet. A crystal's have r²SCAN's shift from spin–orbit coupling, which nothing else has, and a glass's lie in the tails of its bands. No energy has vibrations or temperature.", "known_errors": "Against 10 measured levels of dangling bonds at Si and SiC under SiO₂, HSE06 was 0.58 eV off on average (28% of the gap). That failed our check, as it did no better between like cases than predicting no change. On Si its +1/0 levels were on average 0.31 eV too low (28%), and its 0/−1 levels 0.13 eV too high (12%). On SiC those of a C adatom over a second-layer C, which may not be the measured centre, were 2.01 eV too high (62%). Against 46 measured levels of main-group defects in bulk crystals, placed in the middle of such stacks' channels, HSE06 gave a value for 43, and was 0.13 eV off on average (7% of the gap). That missed our marks, but beat predicting no change between like cases. Against 24 measured levels of transition metals placed likewise, HSE06 was 0.18 eV off on average (13% of the gap). That passed our check. Against 9 measured levels in insulators, which are less surely assigned, HSE06 gave a value for 7, and was 0.54 eV off on average (8% of the insulator's calculated gap), mostly too low. That missed our marks, but beat predicting no change between like cases. Against 36 measured valence offsets at insulators, HSE06 was 0.73 eV off on average (36% of their size), mostly too low. That missed our marks, but beat predicting no change between like cases. HSE06's isotropic hyperfine couplings were a median of 22% from 9 measured ones. That missed our marks, but beat predicting no change between like cases. This stack's HSE06 barrier for holes from Ge into amorphous GeO₂, as a mean over its interfaces, is 0.64 eV (16%) under the median of 3 laboratories' measurements, which span 0.9 eV. A 4×4 k-mesh moved r²SCAN's formation energies of seven defects by up to 0.03 eV (about 1%) in a stack on Si that is 12 Å wide, and a Si vacancy's by 0.18 eV (about 5%) in one of 11 Å. The search for forms had one round unless the method says two, and it can miss a lower one, above all in a glass. After one round, a harder search put some charge over 0.1 eV lower in r²SCAN in 18 of 70 random defects, by 0.55 eV on average (19% of those formation energies) and up to 1.3. After two, a third round did so in 8 of 50 others, by 0.47 eV on average (23% of those formation energies) and up to 1.0. A state with fewer than two unpaired electrons had our DFT code's light search for lower electronic states, and its standard one lowered none of 180 such states. In 139 defects, VASP's r²SCAN levels on the same structures differed by 0.02 eV on average (0.8% of the first layer's HSE06 gap).", "notes": ["In HSE06 these atoms have left their sites in the clean stack, by up to 2.2 Å: in charge +1, O154; in charge 0 and −1, Ge2. The energies and levels of such a charge include that rearrangement.", "In charge +1 the atoms ended in different forms in HSE06 and r²SCAN, so part of their difference is one of structure.", "A cell of twice the area moves HSE06's energy of charge +1 by +0.15 eV, so the values aren't converged to better than that.", "In charge +1 it lies 0.7 Å into the Ge from interface 2, Ge(001) under GeO₂."], "conventions": "Edges, levels and orbitals count from each functional's own valence edge of Ge, where that layer comes nearest to the defect. A formation energy has the Fermi level there, and exchanges atoms with H₂ molecules. Atoms keep their numbers in the clean stack. The near atoms' places count from the defect's centre, with z across the layers. Each is at its periodic image nearest that, so a bond may cross the cell's edge. An IAO charge is an atom's charge in our DFT code's intrinsic atomic orbitals. A distortion includes any shift of whole layers against each other, which so small a cell can exaggerate.", "band_edges_eV": {"HSE06": {"Ge": {"valence": 0.0, "conduction": 0.67}, "amorphous GeO₂": {"valence": -3.18, "conduction": 2.01}}, "HISS": {"Ge": {"valence": 0.0, "conduction": 0.93}, "amorphous GeO₂": {"valence": -3.67, "conduction": 2.61}}, "TASK": {"Ge": {"valence": 0.0, "conduction": 0.73}, "amorphous GeO₂": {"valence": -2.78, "conduction": 2.45}}, "r²SCAN": {"Ge": {"valence": 0.0, "conduction": 0.26}, "amorphous GeO₂": {"valence": -2.49, "conduction": 1.45}}, "G₀W₀ from HSE06, in the bulk crystal, on HSE06's scale, with no like correction to the defect's levels": {"known_error": "G₀W₀'s edges aren't shown to be better than the hybrids'.", "Ge": {"valence": -0.51, "conduction": 0.27}}}, "lowest held charges as the Fermi level rises through the gap of Ge": {"HSE06": ["+1", "−1"], "HISS": ["+1", "−1"], "TASK": ["−1"], "r²SCAN": ["+1", "−1"]}, "charge_transition_levels": [{"charges": "+1/0", "eV": {"HSE06": 0.52, "HISS": 0.67, "TASK": -0.16, "r²SCAN": 0.2}, "against Ge": {"in the gap": ["HSE06", "HISS", "r²SCAN"], "under the valence edge": ["TASK"]}, "in_HSE06": {"both_charges_can_be_the_lowest": false, "mass_weighted_distortion_angstrom_root_u": 18.4, "note": "The two charges differ in their bonds, so the distortion and any relaxation energy include that rebonding, which may have a barrier.", "from the edges of Ge, eV": {"over_valence": 0.52, "under_conduction": 0.15}, "from the edges of amorphous GeO₂, eV": {"over_valence": 3.69, "under_conduction": 1.49}, "eV in a cell of twice the area": 0.46}}, {"charges": "+1/−1", "eV": {"HSE06": 0.33, "HISS": 0.53, "TASK": -0.09, "r²SCAN": 0.08}, "against Ge": {"in the gap": ["HSE06", "HISS", "r²SCAN"], "under the valence edge": ["TASK"]}, "in_HSE06": {"both_charges_can_be_the_lowest": true, "mass_weighted_distortion_angstrom_root_u": 20.5, "note": "The two charges differ in their bonds, so the distortion and any relaxation energy include that rebonding, which may have a barrier.", "from the edges of Ge, eV": {"over_valence": 0.33, "under_conduction": 0.34}, "from the edges of amorphous GeO₂, eV": {"over_valence": 3.51, "under_conduction": 1.68}, "eV in a cell of twice the area": 0.27}}, {"charges": "0/−1", "eV": {"HSE06": 0.14, "HISS": 0.38, "TASK": -0.01, "r²SCAN": -0.04}, "against Ge": {"in the gap": ["HSE06", "HISS"], "under the valence edge": ["TASK", "r²SCAN"]}, "in_HSE06": {"both_charges_can_be_the_lowest": false, "from the edges of Ge, eV": {"over_valence": 0.14, "under_conduction": 0.52}, "from the edges of amorphous GeO₂, eV": {"over_valence": 3.32, "under_conduction": 1.86}, "at the fixed atoms of charge 0": {"vertical_level_eV": 0.58, "relaxation_energy_eV": 0.44}, "at the fixed atoms of charge −1": {"vertical_level_eV": -0.06, "relaxation_energy_eV": 0.2}, "eV in a cell of twice the area": 0.07}}], "U = E(q+1) + E(q−1) − 2E(q), in eV, by q": {"0": {"HSE06": -0.37, "HISS": -0.29, "TASK": 0.15, "r²SCAN": -0.23}}, "charge_states": [{"charge": "+1", "formation_energy_eV": {"HSE06": 1.0, "HISS": 1.0, "r²SCAN": 1.16}, "in_HSE06": {"net_spin_moment_mu_B": 0, "atoms": [{"atom": "H194", "bonds_angstrom": {"O154": 0.994}, "iao_charge": 0.4}, {"atom": "Ge5", "bonds_angstrom": {"O160": 1.754, "O154": 1.873, "Ge14": 2.51, "Ge123": 2.514}, "bond_angles_degrees": [96.8, 102.4, 105.4, 106.4, 110.5, 130.4], "iao_charge": 0.81, "iao_charge_in_the_clean_stack": 0.93}, {"atom": "Ge13", "bonds_angstrom": {"O154": 1.936, "Ge2": 2.426, "Ge21": 2.426, "Ge18": 2.444}, "bond_angles_degrees": [84.1, 106.2, 109.5, 115.8, 118.1, 118.5], "iao_charge": 0.29, "iao_charge_in_the_clean_stack": -0.15}, {"atom": "Ge123", "bonds_angstrom": {"O159": 1.736, "O171": 1.772, "O162": 1.788, "Ge5": 2.514}, "bond_angles_degrees": [96.3, 100.6, 104.3, 114.1, 117.3, 123.5], "iao_charge": 1.29, "iao_charge_in_the_clean_stack": 1.65}, {"atom": "O154", "bonds_angstrom": {"H194": 0.994, "Ge5": 1.873, "Ge13": 1.936}, "bond_angles_degrees": [106.1, 114.2, 137.1], "iao_charge": -0.7, "iao_charge_in_the_clean_stack": -0.83}], "new_bonds_angstrom": {"Ge5–Ge123": 2.51, "Ge13–O154": 1.94, "O154–H194": 0.99}, "broken_bonds_angstrom": {"Ge5–Ge13": 3.55, "Ge123–O154": 3.51}, "largest_move_of_a_host_atom_angstrom": {"within 5 Å": 2.2, "beyond": 0.44}, "included_correction_for_periodic_images_eV": 0.06, "near_atoms_angstrom": {"Ge2": [-0.83, 0.25, -0.89], "Ge13": [0.68, -0.98, 0.55], "H194": [1.22, -0.83, -1.79], "O184": [0.31, 0.64, -2.23], "O154": [1.54, -1.47, -1.11], "O161": [-1.78, -1.07, -1.59], "Ge12": [-2.16, 1.86, 0.25], "Ge21": [2.33, 0.26, 1.82], "Ge18": [-0.54, -2.77, 1.68], "Ge20": [-0.58, 3.0, 1.75], "Ge111": [1.63, 1.76, -2.67], "Ge31": [0.84, 1.63, 3.19], "Ge26": [-1.96, -1.2, 3.02], "Ge17": [-3.43, 0.27, 1.68], "Ge1": [-3.01, -2.25, -1.06], "Ge7": [2.52, 3.17, -0.9], "Ge5": [2.38, -2.99, -1.83], "O160": [3.51, -2.13, -2.86], "O171": [-1.02, -3.82, -3.3], "Ge123": [0.74, -3.93, -3.49], "Ge14": [3.59, -4.09, 0.07], "O159": [1.08, -2.94, -4.87], "O162": [1.46, -5.56, -3.57]}}, "change of HSE06's formation energy in a cell of twice the area, eV": 0.15, "higher_forms_without_the_electronic_search": {"HSE06": [{"eV_higher": 0.05, "net_spin_moment_mu_B": 0, "new_bonds_angstrom": {"Ge5–H194": 1.72, "Ge13–H194": 1.66}, "broken_bonds_angstrom": {"Ge5–Ge13": 3.23}}], "r²SCAN": [{"eV_higher": 0.09, "net_spin_moment_mu_B": 0, "new_bonds_angstrom": {"Ge2–H194": 1.72, "Ge13–H194": 1.61}, "broken_bonds_angstrom": {"Ge2–Ge13": 3.23}}, {"eV_higher": 0.43, "net_spin_moment_mu_B": 0, "new_bonds_angstrom": {"Ge13–H194": 1.64, "Ge21–H194": 1.67}, "broken_bonds_angstrom": {"Ge13–Ge21": 3.25}}]}}, {"charge": "0", "formation_energy_eV": {"HSE06": 1.51, "HISS": 1.67, "r²SCAN": 1.35}, "in_HSE06": {"net_spin_moment_mu_B": 1, "atoms": [{"atom": "H194", "bonds_angstrom": {"Ge13": 1.529}, "iao_charge": -0.06}, {"atom": "Ge2", "bonds_angstrom": {"O184": 1.788, "O161": 1.797, "Ge12": 2.589}, "bond_angles_degrees": [103.5, 104.9, 111.2], "iao_charge": 0.84, "iao_charge_in_the_clean_stack": 0.93}, {"atom": "Ge13", "bonds_angstrom": {"H194": 1.529, "Ge21": 2.417, "Ge18": 2.453, "Ge5": 2.457}, "bond_angles_degrees": [98.8, 104.1, 105.8, 113.0, 113.4, 121.6], "iao_charge": 0.05, "iao_charge_in_the_clean_stack": -0.15}], "new_bonds_angstrom": {"Ge13–H194": 1.53}, "broken_bonds_angstrom": {"Ge2–Ge13": 3.74}, "largest_move_of_a_host_atom_angstrom": {"within 5 Å": 1.32, "beyond": 0.12}, "hirshfeld_spins": {"Ge2": 0.37, "Ge12": 0.21}, "hyperfine_couplings_MHz": [{"atom": "Ge2", "isotope": "Ge-73", "isotropic": -226.6, "principal_values": [-260.4, -211.6, -207.7]}, {"atom": "Ge12", "isotope": "Ge-73", "isotropic": -76.6, "principal_values": [-102.1, -63.9, -63.7]}, {"atom": "O184", "isotope": "O-17", "isotropic": -22.2, "principal_values": [-42.2, -13.5, -10.8]}, {"atom": "O161", "isotope": "O-17", "isotropic": -16.3, "principal_values": [-38.9, -6.4, -3.7]}], "localised_orbitals": [{"eV": 0.56, "spin": "down", "filling": 0.0, "share_on_the_near_atoms": 0.7, "largest_shares": {"Ge2": 0.27, "Ge12": 0.18, "O161": 0.05, "O184": 0.04}}], "included_correction_for_periodic_images_eV": 0.0, "near_atoms_angstrom": {"H194": [0.0, 0.0, 0.0], "Ge13": [0.97, -1.1, 0.42], "O184": [0.37, 0.62, -2.37], "Ge2": [-1.38, 0.46, -2.03], "O161": [-1.56, -1.27, -1.59], "Ge12": [-2.03, 1.76, 0.11], "Ge21": [2.42, 0.21, 1.84], "Ge18": [-0.42, -2.68, 1.68], "Ge20": [-0.5, 2.93, 1.7], "Ge5": [2.18, -2.45, -1.24], "Ge111": [1.6, 1.84, -2.67], "Ge31": [0.93, 1.6, 3.17], "Ge17": [-3.33, 0.27, 1.62], "Ge26": [-1.88, -1.19, 3.01], "Ge1": [-2.92, -2.3, -1.07], "O154": [0.87, -3.39, -1.97], "Ge7": [2.53, 3.19, -0.87]}}, "change of HSE06's formation energy in a cell of twice the area, eV": 0.1, "higher_forms_without_the_electronic_search": {"HSE06": [{"eV_higher": 0.16, "net_spin_moment_mu_B": 1, "new_bonds_angstrom": {"Ge12–H194": 1.54}, "broken_bonds_angstrom": {"Ge2–Ge12": 3.39, "Ge2–Ge13": 3.87}}], "r²SCAN": [{"eV_higher": 0.16, "net_spin_moment_mu_B": 1, "new_bonds_angstrom": {"Ge12–H194": 1.53}, "broken_bonds_angstrom": {"Ge2–Ge12": 3.56, "Ge2–Ge13": 3.93}}, {"eV_higher": 0.29, "net_spin_moment_mu_B": 1, "new_bonds_angstrom": {"Ge13–H194": 1.62}, "broken_bonds_angstrom": {"Ge13–Ge18": 2.91}}]}}, {"charge": "−1", "formation_energy_eV": {"HSE06": 1.66, "HISS": 2.05, "r²SCAN": 1.32}, "in_HSE06": {"net_spin_moment_mu_B": 0, "atoms": [{"atom": "H194", "bonds_angstrom": {"Ge13": 1.527}, "iao_charge": -0.03}, {"atom": "Ge2", "bonds_angstrom": {"O184": 1.841, "O161": 1.857, "Ge12": 2.667}, "bond_angles_degrees": [93.2, 98.0, 98.2], "iao_charge": 0.68, "iao_charge_in_the_clean_stack": 0.93}, {"atom": "Ge13", "bonds_angstrom": {"H194": 1.527, "Ge21": 2.424, "Ge5": 2.451, "Ge18": 2.456}, "bond_angles_degrees": [100.2, 104.9, 105.8, 111.7, 112.6, 121.4], "iao_charge": 0.05, "iao_charge_in_the_clean_stack": -0.15}], "new_bonds_angstrom": {"Ge13–H194": 1.53}, "broken_bonds_angstrom": {"Ge2–Ge13": 3.93}, "largest_move_of_a_host_atom_angstrom": {"within 5 Å": 1.6, "beyond": 0.11}, "included_correction_for_periodic_images_eV": 0.04, "near_atoms_angstrom": {"H194": [-0.03, -0.01, -0.07], "Ge13": [0.94, -1.09, 0.39], "Ge12": [-1.85, 1.62, -0.01], "O184": [0.41, 0.57, -2.39], "O161": [-1.54, -1.28, -1.63], "Ge2": [-1.43, 0.42, -2.36], "Ge21": [2.39, 0.21, 1.83], "Ge18": [-0.43, -2.67, 1.68], "Ge20": [-0.56, 2.92, 1.68], "Ge5": [2.19, -2.45, -1.22], "Ge111": [1.6, 1.81, -2.66], "Ge31": [0.9, 1.62, 3.15], "Ge17": [-3.28, 0.34, 1.6], "Ge26": [-1.9, -1.17, 3.0], "Ge1": [-2.88, -2.28, -1.08], "O154": [0.88, -3.41, -1.96], "Ge7": [2.51, 3.18, -0.86]}}, "change of HSE06's formation energy in a cell of twice the area, eV": 0.03, "higher_forms_without_the_electronic_search": {"HSE06": [{"eV_higher": 0.11, "net_spin_moment_mu_B": 0, "new_bonds_angstrom": {"Ge5–H194": 1.67}}], "r²SCAN": [{"eV_higher": 0.09, "net_spin_moment_mu_B": 0, "new_bonds_angstrom": {"Ge13–H194": 1.64}, "broken_bonds_angstrom": {"Ge13–Ge18": 2.86}}, {"eV_higher": 0.19, "net_spin_moment_mu_B": 0, "new_bonds_angstrom": {"Ge5–H194": 1.65}}, {"eV_higher": 0.31, "net_spin_moment_mu_B": 0, "new_bonds_angstrom": {"Ge111–H194": 1.62}}, {"eV_higher": 0.37, "net_spin_moment_mu_B": 0, "new_bonds_angstrom": {"Ge100–H194": 1.69}}, {"eV_higher": 0.42, "net_spin_moment_mu_B": 0, "new_bonds_angstrom": {"Ge2–H194": 1.8}}, {"eV_higher": 0.52, "net_spin_moment_mu_B": 0, "new_bonds_angstrom": {"Ge14–H194": 1.77}}, {"eV_higher": 0.7, "net_spin_moment_mu_B": 0, "new_bonds_angstrom": {"Ge16–H194": 1.6}, "broken_bonds_angstrom": {"Ge16–Ge21": 3.02}}]}}], "agreement_of_the_functionals": {"formation_energies_of_one_sign": "3 of 3"}, "run_times": ["r²SCAN relaxation in our DFT code, 31 runs (193 to 194 atoms): 119 to 1,331 s each on 16 vCPUs (AMD EPYC, AMD EPYC 9755, Intel Xeon, Intel Xeon 6975P-C).", "search of the defect's forms with the learned potential PET-MAD, 2 runs (194 atoms): 316 to 454 s each on 16 vCPUs (AMD EPYC).", "r²SCAN single point with a search for lower states in our DFT code, 4 runs (193 to 194 atoms): 159 to 468 s each on 16 vCPUs (AMD EPYC, Intel Xeon).", "r²SCAN rough single points on the proposed forms in our DFT code, 4 runs (194 atoms): 94 to 224 s each on 16 vCPUs (AMD EPYC, Intel Xeon, Intel Xeon Platinum 8488C).", "relaxations with a learned potential, and not DFT, 6 runs (194 atoms): 4 to 7 s each on one shared H100.", "r²SCAN relaxation in our DFT code, 3 runs (194 atoms): 13 to 16 s each on one H100.", "HSE06 relaxation in our DFT code (193 atoms): 317 s on 32 vCPUs (AMD EPYC).", "HSE06 single point with a search for lower states in our DFT code (193 atoms): 48 s on one H200.", "HSE06 relaxation in our DFT code, 9 runs (194 to 387 atoms): 17 to 103 s each on one H100.", "HSE06 single point with a search for lower states in our DFT code, 5 runs (194 atoms): 42 to 58 s each on one H100.", "HISS single point with a search for lower states in our DFT code, 3 runs (194 atoms): 57 to 64 s each on one H100.", "HISS single point with a search for lower states in our DFT code (193 atoms): 60 s on one H200.", "TASK single point with a search for lower states in our DFT code, 3 runs (194 atoms): 13 to 17 s each on one H100.", "TASK single point with a search for lower states in our DFT code (193 atoms): 150 s on 16 vCPUs (AMD EPYC).", "HSE06 relaxation in our DFT code (386 atoms): 55 s on one H200."]}